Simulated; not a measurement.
{"formula": "La2MoN4", "space_group": "P2_1/c", "property": "surface energy and band edges", "of": {"face": "(0 1 1)", "termination": "N, with N at 0.11 Å and LaN at 0.39 Å beneath it as cut"}, "method": {"name": "r²SCAN on a slab, with HSE06 for the band edges that are marked so", "program": "dft", "known_error": "In our tests on ten faces, ionisation energies were on average 0.4 eV off in HSE06 and 0.8 in r²SCAN, and up to 1.1 and 1.7 too low (MgO), and seven faces' affinities 0.3 and 0.4 eV off on average, and up to 0.9 and 1.2; the surface energy is untested."}, "notes": ["The band edges are the crystal's own, and leave out the face's states in the gap.", "The cut breaks 21.2 La–N (2.54 to 2.96 Å) bonds per nm², for the two new faces together.", "The slab is bare and stoichiometric. A learned potential (PET-OMat) chose its cut and starting positions, from which r²SCAN relaxed it, with its middle held. A reconstruction may have been missed.", "The remaining notes are on the crystal's structure and ground state.", "The gap in r²SCAN is typically 20 to 30% too narrow, by our tests."], "values": {"surface_energy_J_per_m2": 1.08, "ionisation_energy_eV": 4.05, "electron_affinity_eV": 1.86, "ionisation_energy_hse06_eV": 4.43, "electron_affinity_hse06_eV": 1.64, "gap_at_face_eV": 1.6, "filled_surface_states_above_valence_top_eV": 0.24, "empty_surface_states_below_conduction_bottom_eV": 0.34, "tensile_surface_stress_averaged_over_directions_N_per_m": 0.3, "outer_atoms_move_out_from_slab_middle_A": {"N": -0.18}}, "structure": {"cell": {"a": 5.995, "b": 7.397, "c": 11.405, "beta": 117.04}, "sites": [["La", "4e", 0.0249, 0.0055, 0.3011], ["La", "4e", 0.2977, 0.6591, 0.5682], ["Mo", "4e", 0.3506, 0.218, 0.585], ["N", "4e", 0.1309, 0.1671, 0.1362], ["N", "4e", 0.266, 0.5196, 0.0572], ["N", "4e", 0.2794, 0.1773, 0.9234], ["N", "4e", 0.3108, 0.7473, 0.7971]], "relaxed_in": "r²SCAN", "starting_structure": "a guess, made by putting other elements into another crystal's structure, and relaxing or resizing it with learned potentials", "slab": {"atoms": 84, "thickness_A": 17.9, "surface_cell": {"a": 5.99, "b": 12.59, "gamma": 93.7}}}, "ground_state": {"method": "r²SCAN", "program": "dft", "energy_above_hull_meV_per_atom": 0, "magnetic_order": "none"}, "run_times": {"this_property": ["The learned potential PET-OMat, first guess at the structure, which DFT may not use (28 atoms): 11 s on 4 vCPUs (Intel Xeon).", "The learned potential PET-OMat, screening and relaxations of candidate slabs, 3 runs (at most 128 atoms): from 2.3 min (1 face) to 13 min (14 faces) on 16 vCPUs, summing to 19 min.", "r²SCAN relaxation in a fixed cell, 6 runs (cell with vacuum): from 47 s (56 atoms, 6 k-points, 6 steps) to 1.9 min (84 atoms, 9 k-points, 9 steps) on 16 vCPUs (Intel Xeon), summing to 6.6 min.", "r²SCAN single point, 9 runs (cell with vacuum): from 23 s (56 atoms, 6 k-points) to 66 s (84 atoms, 8 k-points) on 16 vCPUs (Intel Xeon), summing to 5.9 min.", "r²SCAN single point, 3 runs (28 atoms): from 52 s (36 k-points) to 80 s (40 k-points) on 4 vCPUs (Intel Xeon), summing to 3.3 min.", "r²SCAN single point with band energies, 3 runs (84 atoms, bands at 22 k-points, cell with vacuum): from 2.2 min (8 k-points) to 3.0 min (12 k-points) on 16 vCPUs (Intel Xeon), summing to 7.5 min.", "r²SCAN single point with band energies, 2 runs (28 atoms, bands at 1 k-point): 38 s (16 k-points) and 47 s (24 k-points) on 4 vCPUs (Intel Xeon).", "HSE06 single point with band energies (28 atoms, 24 k-points, bands at 1 k-point): 52 s on 16 vCPUs (Intel Xeon).", "HSE06 single point, 3 runs (56 atoms, cell with vacuum): from 92 s (3 k-points) to 3.8 min (6 k-points) on 16 vCPUs (Intel Xeon), summing to 8.0 min.", "Together these used 13 vCPU-hours.", "These runs were for 3 cuts of its faces together."]}}